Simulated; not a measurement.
{"step": "CCHCHCCHC* → CHCCHCHC* + C*", "face": "C49-TiSi₂(021)", "about": "Part of a network of reactions for the thermal atomic layer deposition of TiSi2 on itself. The slab was cut from the crystal at rev-vdW-DF2's lattice (a = 3.537, b = 13.585, c = 3.572 Å), and is 8.6 Å thick, with its lowest 56% of atoms held and Si outermost. In rev-vdW-DF2 it had the lowest surface energy, by only 0.1%, of 34 endings of 9 low-index faces that aren't polar, each in its smallest cell, at chemical potentials midway between those of the film's equilibria with its two neighbouring solids. In rev-vdW-DF2's tests of this slab with Cl, CO and an adatom, a finer k-mesh than the energies' moved an energy of adsorption by up to 0.010 eV (0.7%), a wider cell (where the site was the same) by 0.01 eV (0.8%), and more held layers by 0.04 eV (3.3%), where the percentages are of those energies' mean size. By rev-vdW-DF2's static energies this ending would take up more Si even at the film's Si-poor limit, so a lone fragment here binds to a face that would probably be partly covered. The solid TiSi2 of a cycle's reactions is the usual form, against which this one's static energy is -0.015 eV an atom in rev-vdW-DF2. The film is taken to be this form of the crystal, though it may grow in another, or be amorphous.", "method": "Plane-wave PAW DFT in our DFT code. rev-vdW-DF2 made the structures and vibrations, from starts that learned potentials proposed, and r²SCAN+rVV10, optB88-vdW and RPBE are single points on those structures. optB88-vdW is close kin to rev-vdW-DF2, so their agreement shows little, and RPBE has no dispersion, so it binds large fragments too weakly. A star marks what is adsorbed. Each fragment is alone in its cell on a clean face, where a film that grows is crowded and rough. Energies are electronic, with no zero-point energy unless they say so. The slab is Ti30Si60, with its lowest 50 atoms held, in a cell of 1.36 nm² by 25 Å, with a dipole correction. Its k-mesh is 2×2 shifted for structures and 3×3 for energies, which are extrapolated from a Gaussian smearing of 0.2 eV. Each energy had a search for lower electronic states. rev-vdW-DF2's also tested for a magnet, and the other methods have spin only where it found one. Wavenumbers are with the slab held still, so by the reduced mass the stretch of a bond to one of its atoms is too low, by up to about half where that atom is much the lighter. Reactants and products are each at their lowest found, and apart, from runs that aren't among those timed here. Atoms count as bonded within 1.22 times the sum of their covalent radii plus 0.1 Å, and hollows of different stacking aren't told apart.", "search": "The learned potential PET-MAD began 18 scans and 40 guesses with the bonds half made, and refined the lowest, which it also tried at 24 other places. Another learned potential climbed from 32 copies of the lowest tops. DFT tried 3 of the lowest paths, and a lower one may exist. Moves between sites and conformers are taken to be faster than the step. One calculator jumped between all these structures, which is the likely cause of any warning on its trajectory's energy.", "known_errors": ["Against 15 barriers of small molecules on Ru, Rh, Ir and NiAl, derived from measurements (three are those of functionals that match molecular beams, one of them RPBE), the mean absolute error was 0.41 eV (46% of the mean size) in rev-vdW-DF2, 0.50 (55%) in r²SCAN+rVV10, 0.35 (39%) in optB88-vdW and 0.16 (18%) in RPBE. On average rev-vdW-DF2 put the 7 from the gas 0.56 eV (77%) too low, the 5 splittings on the surface 0.29 eV (31%) too low and the 3 recombinations 0.28 eV (22%) too high. In rev-vdW-DF2, 29 differences between them of over 0.2 eV (0.87 on average) were 58% off, and 86% had the right sign. So rev-vdW-DF2 missed our pass mark (0.2 eV and 25%, with differences under 50% off and 85% right in sign). RPBE met it. Trends between faces are barely tested. No measured case had a halogen, a precursor or a large ligand, or was on Mo or a silicide.", "A random 162 steps were searched again on PET-MAD alone, about three times as hard and from another seed. In rev-vdW-DF2 its top was over 0.1 eV lower (about 14% of a typical barrier) in 24, and that much higher in 11. Only 10 of the lower ones were converged saddles that lead to the products, and those were at most 0.5 eV lower.", "As a test of the program alone, VASP made r²SCAN+rVV10 single points on the same structures for 1099 steps of smaller fragments without spin. Its barriers differed from our DFT code's by a mean 0.004 eV (0.6% of their mean size), and by at most 0.03."], "outcome": "The top is a saddle that was converged on DFT's forces, with a negative curvature along its mode. DFT relaxations from its two sides gave the structures before and after it. Those could stop at 0.05 eV/Å, so either may be a shelf and no true minimum.", "top_above_the_reactants_eV": {"rev-vdW-DF2": 1.58, "r²SCAN+rVV10": 1.66, "optB88-vdW": 1.67, "RPBE": 1.7, "range": "0.12 eV, 7% of their mean size (0.09 eV without RPBE)"}, "reaction_energy_eV": {"rev-vdW-DF2": -0.23, "r²SCAN+rVV10": -0.23, "optB88-vdW": -0.21, "RPBE": -0.05, "range": "0.18 eV, 100% of their mean size (0.02 eV without RPBE)", "signs": "agree"}, "rates": {"about": "By transition-state theory, at kT/h over the highest in free energy of the top and the two sides, with no tunnelling, diffusion or count of equivalent paths. Where two fragments meet, a constant is per site, and is to be multiplied by both coverages. The adsorbate's atoms vibrate harmonically on a rigid slab, with imaginary modes and those under 50 cm⁻¹ raised to that, which understates the entropy of what is loosely bound.", "°C": [200, 300, 400], "forward": {"rev-vdW-DF2_zero_point_change_to_the_top_eV": -0.11, "rev-vdW-DF2_prefactor_over_the_top_at_300_°C_per_s": "6.7e+12", "log10_rate_constant_per_s": {"rev-vdW-DF2": [-2.9, -0.1, 1.9], "r²SCAN+rVV10": [-3.8, -0.8, 1.3], "optB88-vdW": [-3.9, -0.9, 1.2], "RPBE": [-4.3, -1.2, 0.9], "range": [1.4, 1.1, 1.0], "range_without_RPBE": [1.0, 0.8, 0.7]}}, "backward": {"rev-vdW-DF2_zero_point_change_to_the_top_eV": -0.07, "rev-vdW-DF2_prefactor_over_the_top_at_300_°C_per_s": "1.7e+13", "log10_rate_constant_per_s": {"rev-vdW-DF2": [-5.3, -2.0, 0.3], "r²SCAN+rVV10": [-6.2, -2.7, -0.3], "optB88-vdW": [-6.1, -2.6, -0.2], "RPBE": [-4.8, -1.6, 0.7], "range": [1.4, 1.1, 1.0], "range_without_RPBE": [0.9, 0.7, 0.6]}}}, "in_rev-vdW-DF2": {"apart": {"CCHCHCCHC*": "C to 1 Si and 2 Ti; C to 1 Ti; C to 1 Si and 1 Ti; C to 2 Si and 1 Ti", "C*": "C to 2 Si and 2 Ti", "CHCCHCHC*": "C to 2 Si and 2 Ti; C to 1 Ti; C to 1 Si and 1 Ti (×2)"}, "along_the_path": {"before": {"eV_against_the_top_on_the_structures_mesh": -0.96, "parting_C1–C2_Å": 1.44, "bonded": "C to 2 Si and 2 Ti (×2); C to 1 Si and 1 Ti; C to 2 Si and 1 Ti"}, "top": {"eV_against_the_top_on_the_structures_mesh": 0.0, "parting_C1–C2_Å": 2.14, "bonded": "C to 2 Si and 2 Ti (×2); C to 1 Si and 1 Ti; C to 2 Si and 1 Ti"}, "after": {"eV_against_the_top_on_the_structures_mesh": -0.3, "parting_C1–C2_Å": 2.82, "bonded": "C to 2 Si and 2 Ti (×2); C to 1 Si and 1 Ti; C to 2 Si and 1 Ti"}}, "at_the_top": {"bonds_to_the_slab_Å": {"C1–Si(s)": [1.83, 1.89], "C1–Ti(s)": [2.14, 2.31], "C2–Si(s)": [1.92], "C2–Ti(s)": [2.34], "C4–Si(s)": [1.99, 2.18], "C4–Ti(s)": [2.31], "C9–Si(s)": [1.88, 1.9], "C9–Ti(s)": [2.3, 2.44]}, "own_bonds_Å": {"C2–H3": 1.1, "C2–C4": 1.5, "C4–C5": 1.46, "C5–H6": 1.1, "C5–C7": 1.37, "C7–H8": 1.09, "C7–C9": 1.49}, "bader_charge_e": -5.28, "bader_charges_e": {"C1": -1.98, "C2": -0.73, "H3": 0.07, "C4": -0.9, "C5": -0.03, "H6": 0.04, "C7": -0.04, "H8": 0.05, "C9": -1.74}, "work_function_eV": {"clean": 4.95, "with_it": 4.51}, "d_band_centre_of_the_bonded_atoms_when_clean_eV": 1.01, "largest_move_of_a_slab_atom_Å": 0.3, "wavenumbers_cm-1": "376i 144 192 256 295 328 356 385 402 462 544 673 686 745 775 833 894 920 997 1039 1126 1160 1320 1459 3023 3024 3049", "structure_Å": "C1 0.00 0.00 0.29; C2 1.90 0.87 0.75; H3 1.61 1.35 1.69; C4 2.75 -0.37 0.74; C5 3.48 -0.86 1.90; H6 3.20 -0.50 2.90; C7 4.50 -1.74 1.73; H8 5.05 -2.14 2.59; C9 4.90 -2.12 0.35; Ti(s) 0.84 1.15 -1.31; Ti(s) -1.26 -1.36 -1.09; Si(s) -1.51 1.02 0.17; Si(s) 1.18 -1.47 0.20; Si(s) 3.35 1.39 -0.39; Ti(s) 3.54 -1.20 -1.27; Ti(s) 6.15 -3.51 -1.21; Si(s) 6.20 -0.92 -0.29; Si(s) 3.76 -3.60 0.03"}}, "run_times": ["a search for a fragment's poses with the learned potential PET-MAD (99 atoms): 863 s on 16 vCPUs (Intel Xeon).", "a search for a step's saddles with the learned potential PET-MAD (99 atoms): 1,219 s on 16 vCPUs (AMD EPYC).", "rev-vdW-DF2 search for a saddle and its ends in our DFT code, with the learned potential PET-MAD choosing the steps, 2 runs (99 atoms): 741 to 986 s each on 16 vCPUs (AMD EPYC, Intel Xeon).", "rev-vdW-DF2 relaxation of a slab in our DFT code (90 atoms): 52 s on 16 vCPUs (Intel Xeon).", "rev-vdW-DF2 single point on a slab in our DFT code, with a search for lower electronic states, 3 runs (90 to 99 atoms): 31 to 386 s each on 16 vCPUs (AMD EPYC, Intel Xeon).", "r²SCAN+rVV10 single point on a slab in our DFT code, with a search for lower electronic states, 2 runs (90 to 99 atoms): 119 to 371 s each on 16 vCPUs (AMD EPYC, Intel Xeon).", "optB88-vdW single point on a slab in our DFT code, with a search for lower electronic states, 2 runs (90 to 99 atoms): 33 to 55 s each on 16 vCPUs (AMD EPYC).", "RPBE single point on a slab in our DFT code, with a search for lower electronic states, 2 runs (90 to 99 atoms): 44 s each on 16 vCPUs (AMD EPYC).", "searches for saddles and their ends with a learned potential, and not DFT (99 atoms): 21 s on one shared H100.", "rev-vdW-DF2 force constants of an adsorbate by finite differences in our DFT code, 2 runs (99 atoms): 445 to 562 s each on 16 vCPUs (AMD EPYC)."]}